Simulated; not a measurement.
{"material": "Fm-3m TiN(100) on Fm-3m NbN(100)", "family": "joints between two conductors", "design": {"substrate": "NbN", "film": "TiN", "fit": 1}, "method": "One abrupt interface between two stoichiometric slabs in vacuum, at 0 K, with the film strained to the substrate. Each crystal was relaxed beforehand in r²SCAN+rVV10 in VASP. The learned potential PET-MAD ranked its faces and endings, and with D3 chose the arrangement, and but for a ferromagnet set the film's thinning and inner displacements and each slab's far face, which DFT holds as they are. r²SCAN+rVV10 in our DFT code (PAW, 480 eV, dipole correction) relaxed up to 6 Å on each side of the interface, and the same atoms of each slab alone, for up to three pairs of endings. The values are those of the pair with the highest work of separation less what its two cuts cost in the potential.", "check_against_measurements": {"summary": "The works were compared with published values for 30 pairs. The 6 pairs of solid elements, whose values rest on estimated surface energies, were 0.27 J/m² off (root mean square), but the 24 of a metal on a carbide, nitride or boride, mostly measured as liquid drops and then raised by 28% (the median by which the solid metals' calculated surface energies exceed their liquids' measured surface tensions), were 1.3 J/m² too high on average, and their differences hardly beat predicting none (1.15 against 1.26 J/m²). The work functions of 41 faces, nearly all of elements, were 0.31 eV off, and 0.11 eV too low on average. Works between other compounds, and the distance, are unchecked. About a fifth of the library was added after this comparison: most of its magnets, ordered alloys and semimetals, every crystal of over 24 atoms, and those with Pr, Nd or a noble gas.", "properties": {"work of separation": {"bar": "missed, with an error in a change of 1.18 J/m², against a bar of 0.45 and 1.44 for predicting no change", "least_change_taken_as_resolved": "1.45 J/m²"}, "contact potential": {"bar": "missed, with an error in a change of 0.41 eV, against a bar of 0.30 and 0.82 for predicting no change", "least_change_taken_as_resolved": "0.45 eV"}}}, "warnings": ["Nothing tests whether the two crystals would react, or whether this interface could be grown. Other faces, endings or oxygen contents can give very different values."], "substrate": {"formula": "NbN", "space_group": "Fm-3m", "lattice_lengths_A": [4.404, 4.404, 4.404], "face": "(100)", "cells_in_the_ending": 1, "outer_planes_before_relaxing": "NbN, NbN at 2.2 Å", "bare_work_function_eV": 3.25}, "film": {"formula": "TiN", "space_group": "Fm-3m", "lattice_lengths_A": [4.233, 4.233, 4.233], "face": "(100)", "cells_in_the_ending": 1, "outer_planes_before_relaxing": "TiN, TiN at 2.1 Å", "bare_work_function_eV": 2.97}, "fit": "1 cell of TiN(100) on 1 of NbN(100), with [01-1] along [011], in 9.7 Å² and 24 atoms; the film is strained by +4.1% and +4.1% in the plane and −1.4% along its normal", "values": {"work_of_separation_J_per_m2": 3.48, "shortest_distance_across_A": 2.12, "contact_potential_eV": -0.28}, "standard_errors": {}, "definitions": {"work_of_separation_J_per_m2": "The energy to part the interface into two relaxed slabs, with the film still strained.", "shortest_distance_across_A": "The shortest distance between an atom of the substrate and one of the film.", "contact_potential_eV": "The film's work function less the substrate's, on the bare faces that join."}, "search": ["the learned potential PET-MAD, with D3's dispersion, relaxed 32 placings, and has a work of separation of 3.45 J/m² for this one", "NbN ends, before relaxing and in one cell of its face, in NbN, NbN at 2.2 Å", "TiN ends, before relaxing and in one cell of its face, in TiN, TiN at 2.1 Å"], "other_endings": [], "bonding": "shortest distance across 2.12 Å (Ti–N, the film's atom first); contacts within 1.17 times their covalent radii and 0.7 Å of both atoms' shortest: Ti–N 10.3 per nm² at 2.12 Å, N–Nb 10.3 per nm² at 2.20 Å", "structure": {"cell_A": [[3.114, 0.0, 0.0], [0.0, 3.114, 0.0], [0.0, 0.0, 38.4]], "symbols": "Nb N Nb N Nb N Nb N Nb N Nb N Ti N Ti N Ti N Ti N Ti N Ti N", "substrate_atoms": 12, "positions_from_the_learned_potential_A": [[1.56, 1.56, 7.59], [0.01, 0.0, 7.31], [0.0, 0.0, 9.51], [1.56, 1.56, 9.7], [1.56, 1.56, 11.86], [0.0, -0.0, 11.86], [0.31, 3.1, 13.96], [1.86, 1.54, 14.15], [1.81, 1.54, 16.44], [0.26, 3.1, 16.17], [0.3, 3.1, 18.43], [1.85, 1.54, 18.63], [0.3, 3.1, 30.94], [1.86, 1.54, 31.09], [1.86, 1.54, 28.98], [0.3, 3.1, 29.0], [0.3, 3.1, 26.92], [1.86, 1.54, 26.9], [1.85, 1.54, 24.83], [0.3, 3.1, 24.83], [0.3, 3.1, 22.75], [1.86, 1.54, 22.75], [1.85, 1.54, 20.72], [0.3, 3.1, 20.65]], "relaxed_positions_A": [[1.56, 1.56, 7.59], [0.01, 0.0, 7.31], [0.0, 0.0, 9.51], [1.56, 1.56, 9.7], [1.56, 1.56, 11.86], [0.0, 0.0, 11.86], [0.34, 2.85, 13.93], [1.88, 1.3, 14.15], [1.8, 1.4, 16.38], [0.25, 2.95, 16.18], [0.39, 2.87, 18.44], [1.96, 1.31, 18.59], [0.41, 2.89, 30.91], [1.97, 1.34, 31.06], [1.97, 1.33, 28.95], [0.41, 2.89, 28.97], [0.41, 2.89, 26.89], [1.97, 1.34, 26.87], [1.96, 1.33, 24.8], [0.4, 2.89, 24.82], [0.4, 2.89, 22.75], [1.96, 1.33, 22.73], [1.94, 1.34, 20.71], [0.4, 2.89, 20.64]], "largest_force_eV_per_A": 0.043}, "run_times": ["structure search with the learned potential PET-MAD and D3 (24 atoms): 72 s on 16 vCPUs (AMD EPYC).", "r²SCAN+rVV10 relaxation of a slab in our DFT code, 4 runs (12 to 24 atoms): 15 to 98 s each on 16 vCPUs (AMD EPYC).", "r²SCAN+rVV10 single point of a slab in our DFT code, 3 runs (12 to 24 atoms): 10 to 21 s each on 16 vCPUs (AMD EPYC, Intel Xeon)."]}